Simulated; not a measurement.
{"formula": "Ba2InTaO6", "space_group": "Fm-3m", "property": "effective masses", "method": {"name": "r²SCAN without spin–orbit coupling or phonons, as the bare bands' conductivity masses, averaged over each edge's carriers at 300 K", "program": "The DFT code and BoltzTraP2 26.3.1", "known_error": "In our tests against HSE06 with spin–orbit coupling, r²SCAN's mean masses were 8% off for the electrons of 12 semiconductors and 13% off for the holes of nine, which were mostly too light."}, "notes": ["The distance to the next band is the least at one k-point, among the states within 0.1 eV of the edge.", "Spin–orbit coupling on its heavy atoms can change the masses markedly.", "The remaining notes are on the crystal's structure and ground state.", "In a wide-gap oxide of Ti, V, Nb, Ta, Mo or W, the gap in r²SCAN is typically 0 to 15% below the measured edge of absorption, by our tests."], "caution": "Some of these results are doubtful; see the notes after them.", "values": {"electron_mass_mₑ": 2.6, "electron_density_of_states_mass_mₑ": 8.7, "effective_density_of_conduction_states_at_300_K_per_cm3": 6.4e+20, "conduction_bottom_at": "X", "distance_to_the_next_conduction_band_eV": 0.0, "hole_mass_mₑ": 2.1, "hole_density_of_states_mass_mₑ": 7.1, "effective_density_of_valence_states_at_300_K_per_cm3": 4.7e+20, "valence_top_at": "Γ", "distance_to_the_next_valence_band_eV": 0.0}, "structure": {"cell": {"a": 8.305}, "sites": [["Ba", "8c", 0.25, 0.25, 0.25], ["In", "4a", 0, 0, 0], ["Ta", "4b", 0.5, 0.5, 0.5], ["O", "24e", 0.2604, 0, 0]], "relaxed_in": "r²SCAN", "starting_structure": "a calculated one from the Materials Project"}, "ground_state": {"method": "r²SCAN", "program": "dft", "energy_above_hull_meV_per_atom": 0, "magnetic_order": "none"}, "notes_on_the_results": {"notes": ["Three bands meet at the valence top.", "With spin–orbit coupling the conduction bottom is at Γ, so the electrons' masses may differ from these."]}, "run_times": {"this_property": ["r²SCAN single point with band energies, 3 runs (10 atoms, 4×4×4 k-mesh): from 2 s (bands at 1 k-point) to 8 s (bands at 108 k-points) on 4 vCPUs (AMD EPYC), summing to 13 s.", "r²SCAN single point with band energies, 3 runs (10 atoms, 4×4×4 k-mesh): from 6 s (bands at 252 k-points) to 9 s (bands at 320 k-points) on 16 vCPUs, summing to 23 s.", "BoltzTraP2, band interpolation and Boltzmann transport (10 atoms, 10 bands, 356 irreducible k-points): 9 s on 4 vCPUs (AMD EPYC).", "Together these used 7.6 vCPU-minutes."]}}